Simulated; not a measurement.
{"material": "amorphous SiO₂/largely crystalline HfO₂ with an oxide layer of 75% P and 25% Po", "family": "dipole layers between amorphous silica and largely crystalline hafnia", "design": {"dopant": "P", "codopant": "Po", "share": 25}, "added_cations_1e14_per_cm2": {"P": 5.44, "Po": 1.81}, "method": "Learned potentials made this structure. NEP89 quenched the two films, and PET-MAD relaxed them, and then, with every mass set to 25 u, melted the middle of the stack at 5000 K, held it at 3200 K for 4.5 ps, cooled it to 1400 K in 9 ps and then to 100 K, and relaxed it. r²SCAN at 500 eV (PAW, Γ point, dipole correction) then relaxed it for up to 12 steps, towards 0.12 eV/Å. Atoms tagged 0 stayed where the potentials put them, and those tagged 2 moved as one body. The undoped stacks' and crystalline oxides' values were calculated beforehand in the DFT code, with the same PAW files. A threshold shift is the vacuum step of a blank, which is the same stack with a layer of HfO₂, less this stack's. In trials with P alone, no chain of bonds joined the silica to the hafnia in 3 of 16 cells. The shift of such a cell is that of two separate faces with the oxide between them, and not of a bonded gate stack.", "check_against_measurements": "This method missed its check: for six elements, differences between mean shifts were 0.32 V off, where 0.25 was allowed and predicting no change gives 0.44. That supports a large change's direction, and not its size. The other quantities are unchecked. No measured shift was compared for P. No measured shift was compared for Po.", "limits": "There is no silicon channel, gate metal or fixed charge, and the layer was put at the interface by hand. The potentials have no explicit long-range electrostatics. PET-MAD's energies favour large dipoles more than r²SCAN's do, so it probably exaggerates differences between layers. The slab's free faces can set its gap. The melt's height is fixed by an assumed volume for each oxide, which the added thickness mostly repeats.", "note": "This is one small glass. Its step scatters from glass to glass by 0.6 to 1.2 V, depending on the layer, so only the mean of many is a prediction. A state's shares are as the DFT code divides it among the atoms, and another division would give other shares.", "zero_of_the_shifts": "The blank only adds HfO₂ to HfO₂, which should shift nothing, yet its vacuum step lies 0.26 ± 0.05 V from that of the stack with no layer, for an unknown cause. So the zero of these shifts is unsure by about that much, and those from the blank were mostly more negative than the measured ones.", "threshold_shift_of_all_cells_V": {"mean": -1.216, "standard_error": 0.086, "cells": 121, "mean_from_the_stack_with_no_layer": -0.967}, "r2SCAN": {"vacuum_step_hafnia_less_silica_eV": -0.109, "slab_gap_eV": 2.005, "highest_filled_state_shares": {"Si": 0.0, "O": 0.94, "Hf": 0.06, "Po": 0.0, "P": 0.0}, "lowest_empty_state_shares": {"Si": 0.04, "O": 0.43, "Hf": 0.0, "Po": 0.52, "P": 0.0}, "threshold_shift_V": -1.804, "largest_force_left_eV_per_angstrom": 0.874, "dopants": {"P": {"effective_coordination_number": 3.92, "oxygen_bond_angstrom": 1.535, "share_of_its_oxygens_on_Si": 0.09, "share_of_its_oxygens_on_Hf": 0.78}, "Po": {"effective_coordination_number": 3.6, "oxygen_bond_angstrom": 2.08, "share_of_its_oxygens_on_Si": 0.86, "share_of_its_oxygens_on_Hf": 0.0}}, "Si_O_Si_bridges": 41, "oxygens_on_one_Si": 14, "O_O_bonds": 0}, "structure_from_the_learned_potentials": {"cell_angstrom": [10.5, 10.5, 30.0], "elements": "Si Si O O O O Si Si O Si Si Si O O Si O O O O O Si Si Si O Si Si O O Si Si O Si O O O O O Si Si O O O O O O O O O O O Si O Si O O O Si O O O Si O O O O O O O O Si Si O O O O O O O O Hf Hf O Hf Hf O O Hf O O Hf Hf O O O Hf O O O O O O O Hf O O Hf Hf Hf Hf O O Hf Hf O O O Hf Hf O O O O O O Hf O O Hf Hf O O O O Hf O O Hf O O O Hf O Hf O O Po P O O P Po O O O O P O O O O O O O P O O O P O P O", "tags": "010100010111011111010101011000001110111100011011101101011010000110011010122222112222222112211212121211111112222112212221112122121212211111221111111111111111111111111111111", "positions_angstrom": [[0.085, 1.847, 6.248], [1.078, 8.276, 9.379], [5.733, 1.923, 8.91], [10.471, 5.297, 11.973], [9.48, 2.924, 5.616], [9.494, 8.159, 6.188], [8.336, 3.964, 6.243], [0.322, 0.555, 16.355], [6.788, 7.422, 5.958], [10.3, 3.854, 11.279], [6.842, 2.082, 10.087], [2.953, 9.054, 11.83], [6.843, 3.628, 5.669], [2.742, 4.989, 12.414], [5.736, 8.262, 10.871], [3.355, 6.124, 14.638], [6.896, 5.11, 12.638], [9.671, 10.346, 15.424], [8.656, 5.58, 6.139], [6.026, 7.492, 12.297], [0.212, 9.227, 6.539], [9.854, 5.854, 13.428], [4.4, 2.756, 8.515], [8.778, 3.504, 11.725], [8.275, 7.118, 6.62], [8.477, 7.358, 9.802], [2.762, 7.591, 12.538], [4.267, 8.167, 5.176], [3.259, 9.254, 5.927], [3.869, 7.798, 8.295], [1.657, 8.867, 5.815], [5.261, 3.991, 5.93], [7.083, 2.579, 13.683], [8.124, 5.887, 10.46], [1.699, 0.135, 15.627], [4.216, 2.88, 5.305], [4.523, 9.284, 11.379], [6.598, 1.182, 13.057], [7.069, 6.678, 13.224], [3.552, 3.214, 9.882], [1.594, 2.156, 5.699], [10.28, 0.24, 6.052], [2.362, 7.375, 8.723], [4.935, 7.708, 9.554], [2.602, 10.236, 12.917], [8.092, 7.309, 8.24], [8.334, 1.742, 9.517], [1.024, 2.83, 11.727], [6.602, 3.674, 10.436], [3.715, 9.208, 7.497], [7.624, 4.577, 11.281], [7.334, 8.426, 10.392], [5.203, 6.975, 5.855], [8.683, 7.003, 13.083], [8.313, 3.641, 7.824], [7.584, 0.019, 13.657], [8.11, 10.092, 15.137], [0.012, 2.103, 7.849], [10.125, 7.634, 9.953], [4.516, 6.73, 7.295], [3.172, 1.799, 5.976], [5.078, 5.465, 5.23], [3.427, 1.845, 7.587], [0.821, 6.401, 13.963], [10.194, 3.756, 9.674], [3.462, 0.288, 5.419], [4.916, 3.97, 7.542], [1.856, 9.08, 10.595], [6.667, 1.186, 11.408], [9.313, 2.744, 8.717], [2.328, 6.277, 13.36], [0.502, 9.185, 8.157], [9.274, 1.031, 19.668], [4.428, 4.3, 23.011], [1.951, 2.544, 24.769], [4.76, 6.049, 24.822], [10.01, 2.542, 24.823], [1.952, 6.047, 24.769], [4.273, 4.219, 19.593], [9.714, 5.6, 19.701], [3.318, 9.546, 23.296], [7.2, 9.548, 24.767], [5.905, 7.795, 24.397], [0.654, 4.292, 24.398], [4.428, 0.797, 23.012], [1.9, 7.797, 22.81], [0.653, 7.793, 24.397], [1.169, 8.033, 18.65], [5.79, 9.427, 17.303], [0.656, 0.792, 24.398], [8.568, 9.545, 23.295], [9.068, 4.802, 14.344], [5.806, 6.078, 20.896], [9.68, 0.794, 23.011], [3.967, 2.197, 19.231], [7.15, 7.793, 22.81], [6.305, 7.227, 18.709], [1.951, 9.545, 24.769], [0.56, 9.258, 20.85], [7.202, 6.048, 24.77], [7.447, 3.285, 16.607], [8.12, 9.533, 18.053], [6.417, 4.047, 20.89], [3.091, 2.654, 21.199], [8.052, 2.752, 21.169], [1.87, 7.834, 20.71], [2.146, 4.303, 20.617], [3.317, 6.049, 23.296], [5.903, 0.795, 24.398], [4.76, 9.546, 24.822], [7.198, 2.545, 24.767], [7.376, 0.952, 20.611], [6.437, 7.506, 16.62], [10.011, 6.043, 24.82], [1.9, 4.296, 22.812], [5.739, 9.365, 20.473], [8.567, 2.543, 23.297], [8.568, 6.044, 23.295], [4.758, 2.549, 24.824], [8.236, 9.53, 21.018], [3.208, 6.099, 21.147], [9.006, 7.552, 19.456], [9.678, 4.291, 23.012], [6.737, 4.341, 18.86], [3.318, 2.548, 23.295], [7.15, 0.795, 22.811], [2.03, 2.574, 18.918], [5.903, 4.297, 24.399], [0.053, 2.296, 18.643], [7.148, 4.297, 22.813], [8.266, 5.807, 21.097], [1.9, 0.798, 22.811], [9.679, 7.794, 23.008], [7.257, 7.637, 20.529], [7.651, 5.701, 16.972], [3.293, 9.442, 21.205], [7.121, 4.168, 14.8], [0.202, 5.952, 17.724], [4.429, 7.798, 23.009], [10.01, 9.543, 24.822], [9.822, 9.505, 19.374], [0.236, 3.827, 20.11], [4.587, 6.174, 19.308], [5.648, 2.194, 20.602], [4.6, 6.183, 16.998], [3.568, 0.217, 14.741], [7.714, 4.331, 17.674], [7.297, 0.567, 16.228], [6.55, 6.323, 14.718], [3.671, 6.846, 15.96], [3.031, 3.049, 11.909], [3.218, 2.286, 14.794], [9.079, 4.013, 18.328], [0.015, 2.124, 16.648], [0.699, 6.194, 20.802], [1.47, 6.716, 17.915], [4.457, 8.096, 15.614], [3.78, 8.131, 19.347], [2.239, 7.145, 16.576], [5.033, 0.938, 13.342], [5.124, 3.836, 15.284], [0.371, 0.078, 17.938], [6.629, 0.956, 18.629], [6.939, 10.387, 17.594], [4.307, 2.286, 17.128], [7.655, 8.578, 15.453], [2.826, 4.212, 16.366], [4.284, 9.446, 20.022], [2.47, 5.892, 18.74], [3.865, 3.244, 15.974], [3.967, 0.152, 19.176]]}, "structure_after_r2SCAN": {"cell_angstrom": [10.5, 10.5, 30.0], "elements": "Si Si O O O O Si Si O Si Si Si O O Si O O O O O Si Si Si O Si Si O O Si Si O Si O O O O O Si Si O O O O O O O O O O O Si O Si O O O Si O O O Si O O O O O O O O Si Si O O O O O O O O Hf Hf O Hf Hf O O Hf O O Hf Hf O O O Hf O O O O O O O Hf O O Hf Hf Hf Hf O O Hf Hf O O O Hf Hf O O O O O O Hf O O Hf Hf O O O O Hf O O Hf O O O Hf O Hf O O Po P O O P Po O O O O P O O O O O O O P O O O P O P O", "tags": "010100010111011111010101011000001110111100011011101101011010000110011010122222112222222112211212121211111112222112212221112122121212211111221111111111111111111111111111111", "positions_angstrom": [[0.085, 1.847, 6.248], [1.115, 8.328, 9.38], [5.733, 1.923, 8.91], [10.493, 5.427, 11.793], [9.48, 2.924, 5.616], [9.494, 8.159, 6.188], [8.336, 3.964, 6.243], [0.468, 0.734, 16.162], [6.788, 7.422, 5.958], [10.297, 3.94, 11.226], [6.843, 2.131, 10.064], [3.072, 9.301, 11.678], [6.843, 3.628, 5.669], [2.782, 5.208, 12.13], [5.784, 8.415, 10.74], [3.421, 6.286, 14.358], [6.884, 5.265, 12.508], [9.98, 10.277, 15.285], [8.656, 5.58, 6.139], [6.027, 7.672, 12.169], [0.212, 9.227, 6.539], [9.908, 6.065, 13.217], [4.4, 2.756, 8.515], [8.778, 3.612, 11.682], [8.275, 7.118, 6.62], [8.519, 7.44, 9.78], [2.894, 7.827, 12.358], [4.267, 8.167, 5.176], [3.259, 9.254, 5.927], [3.869, 7.798, 8.295], [1.657, 8.867, 5.815], [5.261, 3.991, 5.93], [7.067, 2.734, 13.56], [8.136, 5.966, 10.385], [1.898, 0.531, 15.479], [4.216, 2.88, 5.305], [4.613, 9.516, 11.126], [6.878, 1.224, 13.019], [7.104, 6.854, 13.037], [3.583, 3.242, 9.866], [1.594, 2.156, 5.699], [10.28, 0.24, 6.052], [2.362, 7.375, 8.723], [4.963, 7.72, 9.514], [2.845, 10.502, 12.764], [8.092, 7.309, 8.24], [8.338, 1.753, 9.522], [1.015, 2.959, 11.742], [6.627, 3.733, 10.358], [3.715, 9.208, 7.497], [7.626, 4.664, 11.192], [7.387, 8.559, 10.293], [5.203, 6.975, 5.855], [8.711, 7.178, 12.838], [8.313, 3.641, 7.824], [8.174, 0.29, 13.393], [8.432, 10.191, 14.876], [0.012, 2.103, 7.849], [10.162, 7.7, 9.965], [4.516, 6.73, 7.295], [3.172, 1.799, 5.976], [5.078, 5.465, 5.23], [3.427, 1.845, 7.587], [0.881, 6.659, 13.68], [10.2, 3.774, 9.63], [3.462, 0.288, 5.419], [4.916, 3.97, 7.542], [1.912, 9.255, 10.487], [6.634, 1.274, 11.393], [9.313, 2.744, 8.717], [2.394, 6.492, 13.097], [0.502, 9.185, 8.157], [9.331, 1.193, 19.354], [4.564, 4.482, 22.649], [2.088, 2.727, 24.407], [4.897, 6.232, 24.461], [10.146, 2.724, 24.462], [2.088, 6.229, 24.408], [4.266, 4.408, 19.152], [9.812, 5.785, 19.376], [3.454, 9.728, 22.934], [7.336, 9.73, 24.406], [6.042, 7.978, 24.036], [0.79, 4.474, 24.037], [4.564, 0.98, 22.65], [2.036, 7.979, 22.448], [0.789, 7.975, 24.036], [1.231, 8.255, 18.301], [5.893, 9.694, 16.843], [0.792, 0.975, 24.037], [8.705, 9.728, 22.934], [9.133, 5.025, 14.146], [5.899, 6.258, 20.526], [9.816, 0.976, 22.649], [4.028, 2.379, 18.893], [7.287, 7.975, 22.449], [6.406, 7.415, 18.34], [2.088, 9.727, 24.407], [0.647, 9.412, 20.549], [7.338, 6.23, 24.408], [7.502, 3.366, 16.374], [8.168, 9.635, 17.766], [6.517, 4.229, 20.584], [3.21, 2.835, 20.822], [8.14, 2.94, 20.797], [1.975, 8.011, 20.365], [2.246, 4.492, 20.273], [3.453, 6.231, 22.934], [6.039, 0.978, 24.036], [4.896, 9.728, 24.461], [7.334, 2.727, 24.406], [7.452, 1.139, 20.267], [6.536, 7.73, 16.311], [10.147, 6.226, 24.459], [2.037, 4.478, 22.451], [5.84, 9.532, 20.093], [8.703, 2.725, 22.935], [8.704, 6.226, 22.934], [4.894, 2.731, 24.462], [8.327, 9.705, 20.672], [3.324, 6.282, 20.771], [9.101, 7.721, 19.138], [9.814, 4.474, 22.65], [6.773, 4.535, 18.548], [3.454, 2.73, 22.934], [7.286, 0.977, 22.45], [2.104, 2.696, 18.561], [6.039, 4.479, 24.038], [0.112, 2.466, 18.361], [7.284, 4.479, 22.451], [8.353, 5.97, 20.739], [2.037, 0.98, 22.449], [9.815, 7.977, 22.647], [7.348, 7.825, 20.188], [7.688, 5.777, 16.596], [3.402, 9.636, 20.83], [7.195, 4.373, 14.63], [0.247, 6.177, 17.367], [4.565, 7.98, 22.648], [10.146, 9.725, 24.461], [9.912, 9.675, 19.094], [0.345, 4.013, 19.772], [4.668, 6.346, 18.953], [5.736, 2.397, 20.236], [4.643, 6.43, 16.661], [3.774, 0.363, 14.679], [7.768, 4.458, 17.392], [7.619, 0.719, 15.915], [6.578, 6.537, 14.521], [3.713, 7.084, 15.635], [3.001, 3.224, 11.875], [3.563, 2.471, 14.254], [9.137, 4.19, 18.041], [-0.027, 2.268, 16.372], [0.804, 6.371, 20.462], [1.515, 6.938, 17.572], [4.443, 8.354, 15.256], [3.876, 8.315, 18.964], [2.278, 7.371, 16.227], [5.585, 0.445, 13.628], [5.198, 4.157, 15.07], [0.526, 0.3, 17.747], [6.749, 1.154, 18.248], [7.084, 10.577, 17.237], [4.336, 2.365, 16.671], [7.817, 8.721, 15.12], [2.791, 4.276, 15.932], [4.383, 9.623, 19.645], [2.525, 6.115, 18.375], [3.94, 3.418, 15.589], [4.1, 0.33, 18.79]]}, "run_times": ["melt and quench of 2 cells with the learned potential PET-MAD, 64 runs (171 atoms): 2,550 to 6,141 s each on 4 vCPUs (AMD EPYC, Intel Xeon).", "r²SCAN relaxation, 126 runs (171 atoms): 370 to 3,231 s each on 16 vCPUs (AMD EPYC, Intel Xeon).", "HSE06 single point, 4 runs (171 atoms): 713 to 1,000 s each on 16 vCPUs (AMD EPYC)."]}